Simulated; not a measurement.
{"material": "amorphous Al₀.₈Ca₀.₂O₁.₂N₀.₁₃ on GaN", "family": "amorphous insulators on GaN and silicon carbide", "design": {"channel": "GaN", "host": "Al", "guest": "Ca", "share": 0.2, "nitrogen": 0.1}, "what": "one periodic stack of amorphous Al₀.₈Ca₀.₂O₁.₂N₀.₁₃ and GaN(0001), with two interfaces", "formula": "Al44Ca11Ga120H18N128O74", "method": "Quenched from the melt with the learned potential PET-MAD, and partly relaxed in r²SCAN with the channel's inner planes held. The barriers use this stack's line-up, HSE06 edges for the channel, and dielectric-dependent PBE0 edges for the vibrating glass. The channel is two mirrored halves, whose backs are capped with hydrogen and face each other across a gap.", "check_against_measurements": {"summary": "Barriers for holes were compared with 18 photoemission values from three groups, mostly of simple oxides on GaN. A change of insulator within one group's values was 0.63 eV off, against 1.03 eV for predicting no change, but among the metal oxides alone it was hardly better than predicting no change. Barriers for electrons failed the same check (1.6 eV off, no better than no change), and oxynitrides, the interface's own dipole and the other properties are unchecked.", "properties": {"barrier for holes": {"bar": "missed, with an error in a change of 0.63 eV, where 0.5 was allowed and predicting no change gives 1.03", "least_change_taken_as_resolved": "0.65 eV"}}, "failed": {"barrier for electrons": "an error in a change of 1.63 eV, against a bar of 0.50 and 1.60 for predicting no change"}}, "known_limit": "Against 12 measured cases on GaN and SiC, ten of this method's conduction edges were within about 0.8 eV, as often high as low. MgO's was about 3 eV too low, and that of an oxide of Al and Ti 1.5 eV too high. So a change in the barrier for electrons between insulators was no better than predicting none.", "caveats": ["By our own rule, a cell is partly crystallised if its cations' strongest Bragg peak is over half a perfect crystal's. Glassy ones have 0.15 to 0.4 of it, and some lie between.", "The hybrid's gaps of these glasses can miss those of real films by about 2 eV either way. Silica's is 9.9 eV against a measured 8.9 (Afanas'ev and Stesmans, 2000), and MgO's barriers on GaN are 2.3 eV for holes and 0.1 for electrons, against a measured 1.2 and 2.8 (Supardan and colleagues, 2019)."], "against_photoemission": "This very pair wasn't compared. In the check's Al₂O₃ on GaN, the insulator's conduction edge over the channel's valence edge is 0.13 eV above the median of 3 series of measurements (whose values span 0.8 eV), and the barrier for holes is within 0.1 eV of the median of 2 series of measurements (whose values span 0.8 eV). Nitrogen moves the valence edge, and this design may miss by another amount.", "quench_ps": 13.8, "partly_crystallised": false, "strongest_bragg_peak_of_the_cations": 0.177, "barriers_ev": {"electrons": 2.244, "holes": 0.74}, "r2scan_gap_at_one_k_point_ev": 1.436, "largest_force_left_ev_angstrom": 0.109, "structure_from_learned_potential": {"lattice_angstrom": [[9.567, 5.524, 0.0], [-9.567, 5.524, 0.0], [0.0, 0.0, 47.024]], "sites_fractional": [["Ga", 0.0094, 0.5063, 0.5978], ["Ga", 0.1692, 0.8338, 0.5947], ["Ga", 0.0053, 0.9968, 0.5983], ["Ga", 0.1721, 0.3358, 0.5894], ["Ga", 0.3399, 0.6705, 0.5969], ["Ga", 0.3348, 0.1669, 0.5958], ["Ga", 0.5052, 0.4935, 0.5986], ["Ga", 0.6648, 0.8288, 0.5966], ["Ga", 0.503, 0.0086, 0.5954], ["Ga", 0.672, 0.3501, 0.5941], ["Ga", 0.8269, 0.6584, 0.6013], ["Ga", 0.8338, 0.1611, 0.5964], ["N", 0.1746, 0.669, 0.5825], ["N", 0.3355, 0.0014, 0.5819], ["N", 0.1669, 0.1663, 0.5823], ["N", 0.3387, 0.5037, 0.5826], ["N", 0.5036, 0.8402, 0.5832], ["N", 0.4964, 0.3305, 0.5809], ["N", 0.6652, 0.6648, 0.5842], ["N", 0.835, 0.9952, 0.5835], ["N", 0.6739, 0.1768, 0.5838], ["N", 0.8482, 0.5074, 0.5824], ["N", 0.998, 0.8284, 0.5839], ["N", 0.0008, 0.3319, 0.5846], ["Ga", 0.1677, 0.6669, 0.5414], ["Ga", 0.3335, 0.9999, 0.5408], ["Ga", 0.1665, 0.1645, 0.5406], ["Ga", 0.3364, 0.5025, 0.5408], ["Ga", 0.5006, 0.8343, 0.5415], ["Ga", 0.499, 0.3333, 0.5405], ["Ga", 0.6672, 0.6661, 0.5423], ["Ga", 0.8337, 0.9984, 0.5418], ["Ga", 0.6676, 0.1684, 0.5415], ["Ga", 0.8361, 0.5027, 0.5415], ["Ga", 0.9984, 0.8315, 0.5423], ["Ga", 0.9984, 0.3337, 0.5411], ["N", 0.0, 0.5, 0.5278], ["N", 0.1667, 0.8333, 0.5278], ["N", 0.0, 0.0, 0.5278], ["N", 0.1667, 0.3333, 0.5278], ["N", 0.3333, 0.6667, 0.5278], ["N", 0.3333, 0.1667, 0.5278], ["N", 0.5, 0.5, 0.5278], ["N", 0.6667, 0.8333, 0.5278], ["N", 0.5, 0.0, 0.5278], ["N", 0.6667, 0.3333, 0.5278], ["N", 0.8333, 0.6667, 0.5278], ["N", 0.8333, 0.1667, 0.5278], ["Ga", 0.0, 0.5, 0.4862], ["Ga", 0.1667, 0.8333, 0.4862], ["Ga", 0.0, 0.0, 0.4862], ["Ga", 0.1667, 0.3333, 0.4862], ["Ga", 0.3333, 0.6667, 0.4862], ["Ga", 0.3333, 0.1667, 0.4862], ["Ga", 0.5, 0.5, 0.4862], ["Ga", 0.6667, 0.8333, 0.4862], ["Ga", 0.5, 0.0, 0.4862], ["Ga", 0.6667, 0.3333, 0.4862], ["Ga", 0.8333, 0.6667, 0.4862], ["Ga", 0.8333, 0.1667, 0.4862], ["N", 0.1667, 0.6667, 0.4726], ["N", 0.3333, 1.0, 0.4726], ["N", 0.1667, 0.1667, 0.4726], ["N", 0.3333, 0.5, 0.4726], ["N", 0.5, 0.8333, 0.4726], ["N", 0.5, 0.3333, 0.4726], ["N", 0.6667, 0.6667, 0.4726], ["N", 0.8333, 1.0, 0.4726], ["N", 0.6667, 0.1667, 0.4726], ["N", 0.8333, 0.5, 0.4726], ["N", 0.0, 0.8333, 0.4726], ["N", 1.0, 0.3333, 0.4726], ["Ga", 0.1667, 0.6667, 0.431], ["Ga", 0.3333, 1.0, 0.431], ["Ga", 0.1667, 0.1667, 0.431], ["Ga", 0.3333, 0.5, 0.431], ["Ga", 0.5, 0.8333, 0.431], ["Ga", 0.5, 0.3333, 0.431], ["Ga", 0.6667, 0.6667, 0.431], ["Ga", 0.8333, 1.0, 0.431], ["Ga", 0.6667, 0.1667, 0.431], ["Ga", 0.8333, 0.5, 0.431], ["Ga", 0.0, 0.8333, 0.431], ["Ga", 1.0, 0.3333, 0.431], ["N", 0.0, 0.5, 0.4174], ["N", 0.1667, 0.8333, 0.4174], ["N", 0.0, 0.0, 0.4174], ["N", 0.1667, 0.3333, 0.4174], ["N", 0.3333, 0.6667, 0.4174], ["N", 0.3333, 0.1667, 0.4174], ["N", 0.5, 0.5, 0.4174], ["N", 0.6667, 0.8333, 0.4174], ["N", 0.5, 0.0, 0.4174], ["N", 0.6667, 0.3333, 0.4174], ["N", 0.8333, 0.6667, 0.4174], ["N", 0.8333, 0.1667, 0.4174], ["Ga", 0.0, 0.5, 0.3757], ["Ga", 0.1667, 0.8333, 0.3757], ["Ga", 0.0, 0.0, 0.3757], ["Ga", 0.1667, 0.3333, 0.3757], ["Ga", 0.3333, 0.6667, 0.3757], ["Ga", 0.3333, 0.1667, 0.3757], ["Ga", 0.5, 0.5, 0.3757], ["Ga", 0.6667, 0.8333, 0.3757], ["Ga", 0.5, 0.0, 0.3757], ["Ga", 0.6667, 0.3333, 0.3757], ["Ga", 0.8333, 0.6667, 0.3757], ["Ga", 0.8333, 0.1667, 0.3757], ["N", 0.1667, 0.6667, 0.3621], ["N", 0.3333, 1.0, 0.3621], ["N", 0.1667, 0.1667, 0.3621], ["N", 0.3333, 0.5, 0.3621], ["N", 0.5, 0.8333, 0.3621], ["N", 0.5, 0.3333, 0.3621], ["N", 0.6667, 0.6667, 0.3621], ["N", 0.8333, 1.0, 0.3621], ["N", 0.6667, 0.1667, 0.3621], ["N", 0.8333, 0.5, 0.3621], ["N", 0.0, 0.8333, 0.3621], ["N", 1.0, 0.3333, 0.3621], ["H", 0.3333, 1.0, 0.3404], ["H", 0.1667, 0.1667, 0.3404], ["H", 0.3333, 0.5, 0.3404], ["H", 0.5, 0.8333, 0.3404], ["H", 0.6667, 0.6667, 0.3404], ["H", 0.6667, 0.1667, 0.3404], ["H", 0.8333, 0.5, 0.3404], ["H", 0.0, 0.8333, 0.3404], ["H", 1.0, 0.3333, 0.3404], ["Ga", 0.0064, 0.5046, 0.9994], ["Ga", 0.1692, 0.8347, 0.9976], ["Ga", 0.9992, 0.0002, 0.9996], ["Ga", 0.1658, 0.3334, 0.0012], ["Ga", 0.333, 0.6672, 0.9973], ["Ga", 0.3292, 0.1616, 0.9986], ["Ga", 0.4949, 0.4925, 0.0012], ["Ga", 0.6632, 0.8275, 0.0012], ["Ga", 0.5038, 0.0033, 0.0003], ["Ga", 0.6723, 0.3371, 0.0013], ["Ga", 0.8352, 0.6672, 0.0004], ["Ga", 0.8347, 0.166, 0.0012], ["N", 0.1725, 0.6726, 0.0134], ["N", 0.3353, 0.0012, 0.0131], ["N", 0.1662, 0.1667, 0.0136], ["N", 0.3315, 0.4999, 0.0139], ["N", 0.4994, 0.833, 0.013], ["N", 0.4986, 0.3274, 0.0127], ["N", 0.6644, 0.6599, 0.014], ["N", 0.8303, 0.9966, 0.0137], ["N", 0.6703, 0.1692, 0.0142], ["N", 0.8373, 0.5036, 0.0141], ["N", 0.0019, 0.8343, 0.013], ["N", 0.0003, 0.333, 0.0139], ["Ga", 0.1681, 0.6682, 0.0546], ["Ga", 0.3331, 0.9999, 0.0547], ["Ga", 0.1668, 0.1666, 0.0552], ["Ga", 0.3329, 0.5008, 0.0552], ["Ga", 0.4991, 0.8327, 0.0548], ["Ga", 0.4994, 0.3319, 0.055], ["Ga", 0.6668, 0.6656, 0.0555], ["Ga", 0.8331, 0.9995, 0.0553], ["Ga", 0.6671, 0.1667, 0.0556], ["Ga", 0.8346, 0.5009, 0.0553], ["Ga", 0.001, 0.8334, 0.0547], ["Ga", 0.0001, 0.3338, 0.0554], ["N", 0.0, 0.5, 0.0688], ["N", 0.1667, 0.8333, 0.0688], ["N", 0.0, 0.0, 0.0688], ["N", 0.1667, 0.3333, 0.0688], ["N", 0.3333, 0.6667, 0.0688], ["N", 0.3333, 0.1667, 0.0688], ["N", 0.5, 0.5, 0.0688], ["N", 0.6667, 0.8333, 0.0688], ["N", 0.5, 0.0, 0.0688], ["N", 0.6667, 0.3333, 0.0688], ["N", 0.8333, 0.6667, 0.0688], ["N", 0.8333, 0.1667, 0.0688], ["Ga", 0.0, 0.5, 0.1105], ["Ga", 0.1667, 0.8333, 0.1105], ["Ga", 0.0, 0.0, 0.1105], ["Ga", 0.1667, 0.3333, 0.1105], ["Ga", 0.3333, 0.6667, 0.1105], ["Ga", 0.3333, 0.1667, 0.1105], ["Ga", 0.5, 0.5, 0.1105], ["Ga", 0.6667, 0.8333, 0.1105], ["Ga", 0.5, 0.0, 0.1105], ["Ga", 0.6667, 0.3333, 0.1105], ["Ga", 0.8333, 0.6667, 0.1105], ["Ga", 0.8333, 0.1667, 0.1105], ["N", 0.1667, 0.6667, 0.1241], ["N", 0.3333, 1.0, 0.1241], ["N", 0.1667, 0.1667, 0.1241], ["N", 0.3333, 0.5, 0.1241], ["N", 0.5, 0.8333, 0.1241], ["N", 0.5, 0.3333, 0.1241], ["N", 0.6667, 0.6667, 0.1241], ["N", 0.8333, 1.0, 0.1241], ["N", 0.6667, 0.1667, 0.1241], ["N", 0.8333, 0.5, 0.1241], ["N", 0.0, 0.8333, 0.1241], ["N", 1.0, 0.3333, 0.1241], ["Ga", 0.1667, 0.6667, 0.1657], ["Ga", 0.3333, 1.0, 0.1657], ["Ga", 0.1667, 0.1667, 0.1657], ["Ga", 0.3333, 0.5, 0.1657], ["Ga", 0.5, 0.8333, 0.1657], ["Ga", 0.5, 0.3333, 0.1657], ["Ga", 0.6667, 0.6667, 0.1657], ["Ga", 0.8333, 1.0, 0.1657], ["Ga", 0.6667, 0.1667, 0.1657], ["Ga", 0.8333, 0.5, 0.1657], ["Ga", 0.0, 0.8333, 0.1657], ["Ga", 1.0, 0.3333, 0.1657], ["N", 0.0, 0.5, 0.1793], ["N", 0.1667, 0.8333, 0.1793], ["N", 0.0, 0.0, 0.1793], ["N", 0.1667, 0.3333, 0.1793], ["N", 0.3333, 0.6667, 0.1793], ["N", 0.3333, 0.1667, 0.1793], ["N", 0.5, 0.5, 0.1793], ["N", 0.6667, 0.8333, 0.1793], ["N", 0.5, 0.0, 0.1793], ["N", 0.6667, 0.3333, 0.1793], ["N", 0.8333, 0.6667, 0.1793], ["N", 0.8333, 0.1667, 0.1793], ["Ga", 0.0, 0.5, 0.2209], ["Ga", 0.1667, 0.8333, 0.2209], ["Ga", 0.0, 0.0, 0.2209], ["Ga", 0.1667, 0.3333, 0.2209], ["Ga", 0.3333, 0.6667, 0.2209], ["Ga", 0.3333, 0.1667, 0.2209], ["Ga", 0.5, 0.5, 0.2209], ["Ga", 0.6667, 0.8333, 0.2209], ["Ga", 0.5, 0.0, 0.2209], ["Ga", 0.6667, 0.3333, 0.2209], ["Ga", 0.8333, 0.6667, 0.2209], ["Ga", 0.8333, 0.1667, 0.2209], ["N", 0.1667, 0.6667, 0.2345], ["N", 0.3333, 1.0, 0.2345], ["N", 0.1667, 0.1667, 0.2345], ["N", 0.3333, 0.5, 0.2345], ["N", 0.5, 0.8333, 0.2345], ["N", 0.5, 0.3333, 0.2345], ["N", 0.6667, 0.6667, 0.2345], ["N", 0.8333, 1.0, 0.2345], ["N", 0.6667, 0.1667, 0.2345], ["N", 0.8333, 0.5, 0.2345], ["N", 0.0, 0.8333, 0.2345], ["N", 1.0, 0.3333, 0.2345], ["H", 0.3333, 1.0, 0.2562], ["H", 0.1667, 0.1667, 0.2562], ["H", 0.3333, 0.5, 0.2562], ["H", 0.5, 0.8333, 0.2562], ["H", 0.6667, 0.6667, 0.2562], ["H", 0.6667, 0.1667, 0.2562], ["H", 0.8333, 0.5, 0.2562], ["H", 0.0, 0.8333, 0.2562], ["H", 1.0, 0.3333, 0.2562], ["O", 0.0947, 0.9383, 0.9077], ["O", 0.5619, 0.3262, 0.667], ["O", 0.4175, 0.5354, 0.8065], ["O", 0.48, 0.9617, 0.7556], ["Al", 0.4919, 0.6805, 0.8817], ["O", 0.6823, 0.794, 0.726], ["Al", 0.404, 0.3293, 0.6565], ["N", 0.0172, 0.5186, 0.9604], ["O", 0.2895, 0.1597, 0.9586], ["O", 0.0334, 0.2492, 0.6745], ["Al", 0.9363, 0.8719, 0.8889], ["Ca", 0.7511, 0.0315, 0.8954], ["O", 0.3856, 0.9662, 0.8459], ["O", 0.6706, 0.4697, 0.6223], ["Al", 0.1503, 0.335, 0.893], ["Al", 0.6505, 0.9802, 0.6489], ["Al", 0.5179, 0.1284, 0.7691], ["Ca", 0.93, 0.7563, 0.8307], ["Al", 0.3166, 0.32, 0.9433], ["O", 0.3433, 0.6762, 0.6371], ["O", 0.7113, 0.3479, 0.9621], ["O", 0.6633, 0.1796, 0.9122], ["Al", 0.7534, 0.1914, 0.8385], ["O", 0.1656, 0.4383, 0.7143], ["N", 0.2912, 0.3057, 0.9061], ["Al", 0.9534, 0.0971, 0.6559], ["O", 0.6304, 0.4833, 0.7848], ["Al", 0.1623, 0.5121, 0.9442], ["O", 0.4501, 0.5065, 0.8627], ["O", 0.6325, 0.9757, 0.685], ["Ca", 0.0192, 0.5526, 0.8791], ["O", 0.1518, 0.3247, 0.9585], ["Al", 0.7067, 0.5229, 0.6588], ["O", 0.1244, 0.9442, 0.82], ["N", 0.1885, 0.6914, 0.6878], ["O", 0.2131, 0.7697, 0.7906], ["O", 0.8881, 0.2024, 0.8186], ["Ca", 0.4309, 0.9075, 0.7051], ["O", 0.6901, 0.5446, 0.8345], ["O", 0.1922, 0.877, 0.9591], ["N", 0.0361, 0.0083, 0.6379], ["Al", 0.9856, 0.162, 0.9447], ["Al", 0.2382, 0.8829, 0.8213], ["O", 0.1453, 0.2437, 0.7924], ["O", 0.3588, 0.0347, 0.6795], ["Al", 0.861, 0.5152, 0.9476], ["O", 0.6999, 0.2063, 0.7721], ["O", 0.7937, 0.0919, 0.7314], ["O", 0.5346, 0.0337, 0.9617], ["O", 0.3836, 0.6915, 0.8517], ["Al", 0.8308, 0.2551, 0.7461], ["Ca", 0.2787, 0.4835, 0.7654], ["Al", 0.0372, 0.1515, 0.7619], ["O", 0.173, 0.3641, 0.8548], ["O", 0.9163, 0.9504, 0.8557], ["O", 0.3967, 0.0714, 0.7975], ["O", 0.8192, 0.32, 0.8659], ["Al", 0.142, 0.9909, 0.9428], ["Al", 0.1931, 0.6886, 0.6493], ["O", 0.0476, 0.5325, 0.6359], ["O", 0.8195, 0.1087, 0.6358], ["O", 0.6195, 0.8139, 0.6365], ["O", 0.6379, 0.259, 0.8253], ["Al", 0.3021, 0.8275, 0.7583], ["Al", 0.0859, 0.6115, 0.8087], ["Al", 0.5942, 0.5924, 0.81], ["Al", 0.7242, 0.435, 0.8109], ["Al", 0.4772, 0.8814, 0.857], ["O", 0.9889, 0.1941, 0.9083], ["O", 0.9039, 0.5378, 0.8041], ["O", 0.9619, 0.6927, 0.7282], ["Al", 0.8235, 0.8229, 0.9469], ["O", 0.1546, 0.4894, 0.9071], ["O", 0.8596, 0.9504, 0.6801], ["O", 0.429, 0.4785, 0.6361], ["O", 0.2371, 0.8964, 0.732], ["O", 0.4517, 0.4971, 0.7389], ["Al", 0.7443, 0.8825, 0.8403], ["N", 0.9847, 0.9973, 0.9591], ["O", 0.8376, 0.6672, 0.9591], ["O", 0.6566, 0.741, 0.864], ["N", 0.6611, 0.9939, 0.8444], ["O", 0.196, 0.8422, 0.6343], ["O", 0.4562, 0.4684, 0.9617], ["Al", 0.1099, 0.7819, 0.7069], ["Al", 0.452, 0.1445, 0.8313], ["Al", 0.4824, 0.1495, 0.6547], ["O", 0.3013, 0.2892, 0.6864], ["O", 0.1481, 0.4946, 0.8074], ["O", 0.9111, 0.9827, 0.7697], ["Al", 0.7206, 0.3389, 0.8936], ["O", 0.6098, 0.5991, 0.6754], ["Al", 0.6795, 0.5888, 0.8715], ["O", 0.7139, 0.778, 0.8073], ["Ca", 0.1362, 0.135, 0.8352], ["O", 0.5428, 0.0471, 0.6357], ["O", 0.1172, 0.7092, 0.8401], ["Al", 0.552, 0.4226, 0.7505], ["O", 0.8151, 0.8739, 0.9127], ["O", 0.4844, 0.2423, 0.7478], ["O", 0.8386, 0.525, 0.6792], ["O", 0.8363, 0.7044, 0.6408], ["O", 0.0775, 0.8859, 0.6817], ["O", 0.312, 0.689, 0.7424], ["N", 0.3424, 0.1629, 0.6352], ["Al", 0.9272, 0.8538, 0.6613], ["Ca", 0.2965, 0.1239, 0.7191], ["Al", 0.4945, 0.6372, 0.9469], ["O", 0.6043, 0.4068, 0.8855], ["Al", 0.4865, 0.6471, 0.6554], ["O", 0.9861, 0.2894, 0.7643], ["Al", 0.2715, 0.6126, 0.7084], ["O", 0.6565, 0.7805, 0.9623], ["O", 0.3742, 0.2226, 0.8499], ["O", 0.4352, 0.6577, 0.6919], ["Al", 0.6842, 0.1833, 0.9487], ["Al", 0.32, 0.5144, 0.8383], ["O", 0.8497, 0.4826, 0.9118], ["N", 0.3395, 0.6535, 0.9568], ["Ca", 0.9767, 0.4229, 0.6806], ["O", 0.8335, 0.1627, 0.96], ["Al", 0.036, 0.3147, 0.8013], ["Al", 0.4188, 0.3448, 0.8781], ["Ca", 0.7094, 0.9845, 0.7766], ["Al", 0.8308, 0.5288, 0.716], ["Ca", 0.8399, 0.7697, 0.7547], ["Al", 0.2049, 0.9931, 0.6533], ["O", 0.867, 0.6941, 0.8771], ["O", 0.8543, 0.3884, 0.7239], ["O", 0.6862, 0.54, 0.7277], ["O", 0.5295, 0.6222, 0.9125], ["O", 0.129, 0.1762, 0.7305], ["Al", 0.1576, 0.2886, 0.7016], ["Ca", 0.3719, 0.865, 0.9332], ["Al", 0.7492, 0.9553, 0.7077], ["Al", 0.5684, 0.62, 0.712], ["O", 0.4967, 0.8491, 0.8937]]}, "structure_after_r2scan": {"lattice_angstrom": [[9.567, 5.524, 0.0], [-9.567, 5.524, 0.0], [0.0, 0.0, 47.024]], "sites_fractional": [["Ga", 0.0081, 0.5054, 0.5981], ["Ga", 0.1679, 0.8328, 0.5952], ["Ga", 0.0039, 0.9963, 0.5988], ["Ga", 0.1722, 0.3358, 0.5901], ["Ga", 0.3382, 0.6698, 0.5972], ["Ga", 0.3335, 0.1659, 0.5962], ["Ga", 0.5042, 0.4924, 0.5988], ["Ga", 0.6633, 0.8279, 0.5968], ["Ga", 0.5015, 0.0078, 0.5956], ["Ga", 0.6709, 0.3498, 0.5943], ["Ga", 0.826, 0.6583, 0.6016], ["Ga", 0.8324, 0.1603, 0.5968], ["N", 0.1732, 0.6684, 0.5826], ["N", 0.3343, 0.0003, 0.582], ["N", 0.1659, 0.1658, 0.5824], ["N", 0.3383, 0.504, 0.5827], ["N", 0.5024, 0.8397, 0.5832], ["N", 0.4951, 0.3296, 0.5809], ["N", 0.6642, 0.664, 0.5842], ["N", 0.8337, 0.9947, 0.5837], ["N", 0.6727, 0.1761, 0.584], ["N", 0.8472, 0.5072, 0.5825], ["N", 0.9976, 0.8285, 0.584], ["N", 0.9998, 0.3309, 0.5847], ["Ga", 0.1676, 0.667, 0.5416], ["Ga", 0.3334, 0.9999, 0.5411], ["Ga", 0.1663, 0.1646, 0.5409], ["Ga", 0.3362, 0.5026, 0.5411], ["Ga", 0.5003, 0.8342, 0.5416], ["Ga", 0.4988, 0.3333, 0.5407], ["Ga", 0.667, 0.6659, 0.5424], ["Ga", 0.8336, 0.9983, 0.542], ["Ga", 0.6675, 0.1685, 0.5417], ["Ga", 0.8363, 0.5029, 0.5417], ["Ga", 0.9984, 0.8316, 0.5426], ["Ga", 0.9984, 0.3335, 0.5415], ["N", 0.0, 0.5, 0.5278], ["N", 0.1667, 0.8333, 0.5278], ["N", 0.0, 0.0, 0.5278], ["N", 0.1667, 0.3333, 0.5278], ["N", 0.3333, 0.6667, 0.5278], ["N", 0.3333, 0.1667, 0.5278], ["N", 0.5, 0.5, 0.5278], ["N", 0.6667, 0.8333, 0.5278], ["N", 0.5, 0.0, 0.5278], ["N", 0.6667, 0.3333, 0.5278], ["N", 0.8333, 0.6667, 0.5278], ["N", 0.8333, 0.1667, 0.5278], ["Ga", 0.0, 0.5, 0.4862], ["Ga", 0.1667, 0.8333, 0.4862], ["Ga", 0.0, 0.0, 0.4862], ["Ga", 0.1667, 0.3333, 0.4862], ["Ga", 0.3333, 0.6667, 0.4862], ["Ga", 0.3333, 0.1667, 0.4862], ["Ga", 0.5, 0.5, 0.4862], ["Ga", 0.6667, 0.8333, 0.4862], ["Ga", 0.5, 0.0, 0.4862], ["Ga", 0.6667, 0.3333, 0.4862], ["Ga", 0.8333, 0.6667, 0.4862], ["Ga", 0.8333, 0.1667, 0.4862], ["N", 0.1667, 0.6667, 0.4726], ["N", 0.3333, 1.0, 0.4726], ["N", 0.1667, 0.1667, 0.4726], ["N", 0.3333, 0.5, 0.4726], ["N", 0.5, 0.8333, 0.4726], ["N", 0.5, 0.3333, 0.4726], ["N", 0.6667, 0.6667, 0.4726], ["N", 0.8333, 1.0, 0.4726], ["N", 0.6667, 0.1667, 0.4726], ["N", 0.8333, 0.5, 0.4726], ["N", 0.0, 0.8333, 0.4726], ["N", 1.0, 0.3333, 0.4726], ["Ga", 0.1667, 0.6667, 0.431], ["Ga", 0.3333, 1.0, 0.431], ["Ga", 0.1667, 0.1667, 0.431], ["Ga", 0.3333, 0.5, 0.431], ["Ga", 0.5, 0.8333, 0.431], ["Ga", 0.5, 0.3333, 0.431], ["Ga", 0.6667, 0.6667, 0.431], ["Ga", 0.8333, 1.0, 0.431], ["Ga", 0.6667, 0.1667, 0.431], ["Ga", 0.8333, 0.5, 0.431], ["Ga", 0.0, 0.8333, 0.431], ["Ga", 1.0, 0.3333, 0.431], ["N", 0.0, 0.5, 0.4174], ["N", 0.1667, 0.8333, 0.4174], ["N", 0.0, 0.0, 0.4174], ["N", 0.1667, 0.3333, 0.4174], ["N", 0.3333, 0.6667, 0.4174], ["N", 0.3333, 0.1667, 0.4174], ["N", 0.5, 0.5, 0.4174], ["N", 0.6667, 0.8333, 0.4174], ["N", 0.5, 0.0, 0.4174], ["N", 0.6667, 0.3333, 0.4174], ["N", 0.8333, 0.6667, 0.4174], ["N", 0.8333, 0.1667, 0.4174], ["Ga", 0.0, 0.5, 0.3757], ["Ga", 0.1667, 0.8333, 0.3757], ["Ga", 0.0, 0.0, 0.3757], ["Ga", 0.1667, 0.3333, 0.3757], ["Ga", 0.3333, 0.6667, 0.3757], ["Ga", 0.3333, 0.1667, 0.3757], ["Ga", 0.5, 0.5, 0.3757], ["Ga", 0.6667, 0.8333, 0.3757], ["Ga", 0.5, 0.0, 0.3757], ["Ga", 0.6667, 0.3333, 0.3757], ["Ga", 0.8333, 0.6667, 0.3757], ["Ga", 0.8333, 0.1667, 0.3757], ["N", 0.1667, 0.6667, 0.3621], ["N", 0.3333, 1.0, 0.3621], ["N", 0.1667, 0.1667, 0.3621], ["N", 0.3333, 0.5, 0.3621], ["N", 0.5, 0.8333, 0.3621], ["N", 0.5, 0.3333, 0.3621], ["N", 0.6667, 0.6667, 0.3621], ["N", 0.8333, 1.0, 0.3621], ["N", 0.6667, 0.1667, 0.3621], ["N", 0.8333, 0.5, 0.3621], ["N", 0.0, 0.8333, 0.3621], ["N", 1.0, 0.3333, 0.3621], ["H", 0.3333, 1.0, 0.3404], ["H", 0.1667, 0.1667, 0.3404], ["H", 0.3333, 0.5, 0.3404], ["H", 0.5, 0.8333, 0.3404], ["H", 0.6667, 0.6667, 0.3404], ["H", 0.6667, 0.1667, 0.3404], ["H", 0.8333, 0.5, 0.3404], ["H", 0.0, 0.8333, 0.3404], ["H", 1.0, 0.3333, 0.3404], ["Ga", 0.0039, 0.5044, 0.9993], ["Ga", 0.1667, 0.8342, 0.9976], ["Ga", 0.9972, 0.9998, 0.9997], ["Ga", 0.1636, 0.3329, 0.0012], ["Ga", 0.3307, 0.6666, 0.9976], ["Ga", 0.3269, 0.1609, 0.9986], ["Ga", 0.4927, 0.492, 0.0012], ["Ga", 0.6611, 0.8271, 0.0014], ["Ga", 0.5016, 0.0029, 0.0006], ["Ga", 0.6702, 0.3367, 0.0014], ["Ga", 0.8328, 0.6665, 0.0003], ["Ga", 0.8323, 0.1653, 0.0013], ["N", 0.1703, 0.6724, 0.0135], ["N", 0.3331, 0.0007, 0.0131], ["N", 0.1645, 0.1665, 0.0138], ["N", 0.3295, 0.499, 0.0141], ["N", 0.4977, 0.8328, 0.0132], ["N", 0.4966, 0.3269, 0.0127], ["N", 0.6624, 0.6594, 0.0141], ["N", 0.8285, 0.9962, 0.0138], ["N", 0.6687, 0.1691, 0.0144], ["N", 0.8351, 0.5033, 0.0142], ["N", 0.9997, 0.8336, 0.0131], ["N", 0.9982, 0.3325, 0.0139], ["Ga", 0.1679, 0.6683, 0.0545], ["Ga", 0.3328, 0.9998, 0.0546], ["Ga", 0.1666, 0.1667, 0.0551], ["Ga", 0.3325, 0.5006, 0.0552], ["Ga", 0.4988, 0.8327, 0.0548], ["Ga", 0.4991, 0.3319, 0.0549], ["Ga", 0.6666, 0.6655, 0.0554], ["Ga", 0.833, 0.9995, 0.0553], ["Ga", 0.667, 0.1668, 0.0556], ["Ga", 0.8344, 0.5011, 0.0553], ["Ga", 0.0008, 0.8333, 0.0547], ["Ga", 0.0, 0.3338, 0.0553], ["N", 0.0, 0.5, 0.0688], ["N", 0.1667, 0.8333, 0.0688], ["N", 0.0, 0.0, 0.0688], ["N", 0.1667, 0.3333, 0.0688], ["N", 0.3333, 0.6667, 0.0688], ["N", 0.3333, 0.1667, 0.0688], ["N", 0.5, 0.5, 0.0688], ["N", 0.6667, 0.8333, 0.0688], ["N", 0.5, 0.0, 0.0688], ["N", 0.6667, 0.3333, 0.0688], ["N", 0.8333, 0.6667, 0.0688], ["N", 0.8333, 0.1667, 0.0688], ["Ga", 0.0, 0.5, 0.1105], ["Ga", 0.1667, 0.8333, 0.1105], ["Ga", 0.0, 0.0, 0.1105], ["Ga", 0.1667, 0.3333, 0.1105], ["Ga", 0.3333, 0.6667, 0.1105], ["Ga", 0.3333, 0.1667, 0.1105], ["Ga", 0.5, 0.5, 0.1105], ["Ga", 0.6667, 0.8333, 0.1105], ["Ga", 0.5, 0.0, 0.1105], ["Ga", 0.6667, 0.3333, 0.1105], ["Ga", 0.8333, 0.6667, 0.1105], ["Ga", 0.8333, 0.1667, 0.1105], ["N", 0.1667, 0.6667, 0.1241], ["N", 0.3333, 1.0, 0.1241], ["N", 0.1667, 0.1667, 0.1241], ["N", 0.3333, 0.5, 0.1241], ["N", 0.5, 0.8333, 0.1241], ["N", 0.5, 0.3333, 0.1241], ["N", 0.6667, 0.6667, 0.1241], ["N", 0.8333, 1.0, 0.1241], ["N", 0.6667, 0.1667, 0.1241], ["N", 0.8333, 0.5, 0.1241], ["N", 0.0, 0.8333, 0.1241], ["N", 1.0, 0.3333, 0.1241], ["Ga", 0.1667, 0.6667, 0.1657], ["Ga", 0.3333, 1.0, 0.1657], ["Ga", 0.1667, 0.1667, 0.1657], ["Ga", 0.3333, 0.5, 0.1657], ["Ga", 0.5, 0.8333, 0.1657], ["Ga", 0.5, 0.3333, 0.1657], ["Ga", 0.6667, 0.6667, 0.1657], ["Ga", 0.8333, 1.0, 0.1657], ["Ga", 0.6667, 0.1667, 0.1657], ["Ga", 0.8333, 0.5, 0.1657], ["Ga", 0.0, 0.8333, 0.1657], ["Ga", 1.0, 0.3333, 0.1657], ["N", 0.0, 0.5, 0.1793], ["N", 0.1667, 0.8333, 0.1793], ["N", 0.0, 0.0, 0.1793], ["N", 0.1667, 0.3333, 0.1793], ["N", 0.3333, 0.6667, 0.1793], ["N", 0.3333, 0.1667, 0.1793], ["N", 0.5, 0.5, 0.1793], ["N", 0.6667, 0.8333, 0.1793], ["N", 0.5, 0.0, 0.1793], ["N", 0.6667, 0.3333, 0.1793], ["N", 0.8333, 0.6667, 0.1793], ["N", 0.8333, 0.1667, 0.1793], ["Ga", 0.0, 0.5, 0.2209], ["Ga", 0.1667, 0.8333, 0.2209], ["Ga", 0.0, 0.0, 0.2209], ["Ga", 0.1667, 0.3333, 0.2209], ["Ga", 0.3333, 0.6667, 0.2209], ["Ga", 0.3333, 0.1667, 0.2209], ["Ga", 0.5, 0.5, 0.2209], ["Ga", 0.6667, 0.8333, 0.2209], ["Ga", 0.5, 0.0, 0.2209], ["Ga", 0.6667, 0.3333, 0.2209], ["Ga", 0.8333, 0.6667, 0.2209], ["Ga", 0.8333, 0.1667, 0.2209], ["N", 0.1667, 0.6667, 0.2345], ["N", 0.3333, 1.0, 0.2345], ["N", 0.1667, 0.1667, 0.2345], ["N", 0.3333, 0.5, 0.2345], ["N", 0.5, 0.8333, 0.2345], ["N", 0.5, 0.3333, 0.2345], ["N", 0.6667, 0.6667, 0.2345], ["N", 0.8333, 1.0, 0.2345], ["N", 0.6667, 0.1667, 0.2345], ["N", 0.8333, 0.5, 0.2345], ["N", 0.0, 0.8333, 0.2345], ["N", 1.0, 0.3333, 0.2345], ["H", 0.3333, 1.0, 0.2562], ["H", 0.1667, 0.1667, 0.2562], ["H", 0.3333, 0.5, 0.2562], ["H", 0.5, 0.8333, 0.2562], ["H", 0.6667, 0.6667, 0.2562], ["H", 0.6667, 0.1667, 0.2562], ["H", 0.8333, 0.5, 0.2562], ["H", 0.0, 0.8333, 0.2562], ["H", 1.0, 0.3333, 0.2562], ["O", 0.0859, 0.9346, 0.9079], ["O", 0.5591, 0.3242, 0.6671], ["O", 0.4087, 0.5345, 0.8073], ["O", 0.4733, 0.961, 0.7567], ["Al", 0.4822, 0.6776, 0.8823], ["O", 0.6763, 0.7895, 0.7257], ["Al", 0.4008, 0.3275, 0.657], ["N", 0.0136, 0.5192, 0.9604], ["O", 0.2853, 0.1588, 0.959], ["O", 0.0287, 0.247, 0.6754], ["Al", 0.9266, 0.8691, 0.8893], ["Ca", 0.7457, 0.0319, 0.8952], ["O", 0.375, 0.9619, 0.8461], ["O", 0.6687, 0.4684, 0.6226], ["Al", 0.1435, 0.3331, 0.8935], ["Al", 0.6456, 0.9768, 0.6491], ["Al", 0.5115, 0.1284, 0.7696], ["Ca", 0.9186, 0.751, 0.8315], ["Al", 0.3108, 0.3183, 0.9435], ["O", 0.3395, 0.6743, 0.6372], ["O", 0.7082, 0.3473, 0.9623], ["O", 0.6559, 0.1775, 0.9125], ["Al", 0.7422, 0.1872, 0.8383], ["O", 0.1618, 0.4376, 0.7149], ["N", 0.2819, 0.3003, 0.9066], ["Al", 0.9496, 0.0956, 0.6567], ["O", 0.6204, 0.4814, 0.7854], ["Al", 0.1586, 0.5131, 0.9444], ["O", 0.4406, 0.5024, 0.8637], ["O", 0.6248, 0.9694, 0.6849], ["Ca", 0.0105, 0.5404, 0.8782], ["O", 0.1467, 0.323, 0.959], ["Al", 0.7036, 0.5216, 0.6591], ["O", 0.1135, 0.9384, 0.8213], ["N", 0.1839, 0.6894, 0.6884], ["O", 0.2048, 0.7662, 0.7913], ["O", 0.8755, 0.1965, 0.818], ["Ca", 0.428, 0.9082, 0.7069], ["O", 0.6789, 0.541, 0.8352], ["O", 0.1885, 0.877, 0.9591], ["N", 0.0336, 0.0077, 0.6385], ["Al", 0.9804, 0.1607, 0.9448], ["Al", 0.2252, 0.8748, 0.8225], ["O", 0.1362, 0.2396, 0.7934], ["O", 0.3555, 0.0327, 0.68], ["Al", 0.8572, 0.5147, 0.9474], ["O", 0.6938, 0.207, 0.7723], ["O", 0.7815, 0.0876, 0.7315], ["O", 0.5313, 0.0333, 0.9621], ["O", 0.3725, 0.6877, 0.8526], ["Al", 0.8231, 0.2516, 0.7461], ["Ca", 0.2718, 0.483, 0.7662], ["Al", 0.0331, 0.1489, 0.7625], ["O", 0.163, 0.3624, 0.8555], ["O", 0.9057, 0.9487, 0.8565], ["O", 0.3885, 0.0724, 0.7975], ["O", 0.8085, 0.3142, 0.866], ["Al", 0.1377, 0.9902, 0.9427], ["Al", 0.1901, 0.6872, 0.6499], ["O", 0.0452, 0.5311, 0.6361], ["O", 0.8154, 0.106, 0.6362], ["O", 0.615, 0.8109, 0.6364], ["O", 0.6269, 0.2557, 0.8257], ["Al", 0.2962, 0.8262, 0.7593], ["Al", 0.0746, 0.6068, 0.8088], ["Al", 0.5853, 0.5911, 0.8107], ["Al", 0.7126, 0.4323, 0.8115], ["Al", 0.467, 0.8779, 0.8574], ["O", 0.9813, 0.1946, 0.9086], ["O", 0.8924, 0.5345, 0.8047], ["O", 0.9549, 0.6902, 0.7286], ["Al", 0.8186, 0.8218, 0.9469], ["O", 0.1512, 0.4892, 0.9075], ["O", 0.8554, 0.9487, 0.6807], ["O", 0.4245, 0.4754, 0.6361], ["O", 0.2305, 0.8931, 0.7327], ["O", 0.4448, 0.4959, 0.7391], ["Al", 0.7345, 0.8799, 0.8408], ["N", 0.9804, 0.9966, 0.9592], ["O", 0.8334, 0.6664, 0.9591], ["O", 0.6455, 0.7384, 0.8642], ["N", 0.6508, 0.9907, 0.8446], ["O", 0.1936, 0.8406, 0.6346], ["O", 0.4511, 0.467, 0.9619], ["Al", 0.1039, 0.7787, 0.7076], ["Al", 0.4408, 0.1404, 0.8314], ["Al", 0.4789, 0.1472, 0.6553], ["O", 0.2971, 0.2869, 0.6866], ["O", 0.1357, 0.4893, 0.8074], ["O", 0.9042, 0.9806, 0.7692], ["Al", 0.7121, 0.3362, 0.8937], ["O", 0.6051, 0.5961, 0.6754], ["Al", 0.6676, 0.5858, 0.8723], ["O", 0.7068, 0.7765, 0.808], ["Ca", 0.1262, 0.13, 0.836], ["O", 0.5393, 0.0454, 0.6357], ["O", 0.1057, 0.7028, 0.8406], ["Al", 0.5443, 0.4209, 0.7509], ["O", 0.8083, 0.8753, 0.9132], ["O", 0.4776, 0.241, 0.7479], ["O", 0.8355, 0.5251, 0.6796], ["O", 0.8339, 0.7044, 0.6408], ["O", 0.0739, 0.8837, 0.6822], ["O", 0.3073, 0.6892, 0.7429], ["N", 0.3395, 0.1607, 0.6355], ["Al", 0.9239, 0.8525, 0.6619], ["Ca", 0.29, 0.1205, 0.7198], ["Al", 0.4905, 0.6363, 0.9471], ["O", 0.5954, 0.4037, 0.8862], ["Al", 0.4816, 0.6442, 0.6557], ["O", 0.978, 0.2833, 0.7642], ["Al", 0.2683, 0.6118, 0.709], ["O", 0.6521, 0.7792, 0.9627], ["O", 0.3642, 0.2181, 0.8506], ["O", 0.4294, 0.6531, 0.6919], ["Al", 0.6803, 0.1827, 0.9488], ["Al", 0.3114, 0.5113, 0.8392], ["O", 0.8444, 0.4784, 0.9118], ["N", 0.3358, 0.6531, 0.9571], ["Ca", 0.9758, 0.424, 0.6816], ["O", 0.8289, 0.1615, 0.9603], ["Al", 0.0255, 0.3097, 0.8013], ["Al", 0.4099, 0.3401, 0.8787], ["Ca", 0.7084, 0.9904, 0.7785], ["Al", 0.8244, 0.5262, 0.7164], ["Ca", 0.8313, 0.7678, 0.7554], ["Al", 0.2019, 0.991, 0.654], ["O", 0.8544, 0.6913, 0.8779], ["O", 0.8491, 0.3863, 0.7241], ["O", 0.6787, 0.536, 0.7278], ["O", 0.5261, 0.6218, 0.9128], ["O", 0.1264, 0.1761, 0.7312], ["Al", 0.1549, 0.2881, 0.7023], ["Ca", 0.3698, 0.8661, 0.9334], ["Al", 0.7422, 0.9516, 0.7081], ["Al", 0.5621, 0.6161, 0.7121], ["O", 0.488, 0.8464, 0.8942]]}, "definitions": "The barrier for holes is the channel's valence edge less the insulator's, and that for electrons is the insulator's conduction edge less the channel's. By our own rule, the glass's valence edge passes over one filled level for every 20 anions, which in oxides usually puts it 0.2 to 0.7 eV under the highest, and with nitrogen can put it further. Its conduction edge passes over up to as many empty levels that are spread over fewer than ten atoms.", "run_times": ["r²SCAN and HSE06 on the channel's crystal (4 atoms): 11 s on 16 vCPUs (Intel Xeon).", "melt, quench and vibrations of the glass with PET-MAD, 6 runs (126 atoms): 2,311 to 3,061 s each on 4 vCPUs (AMD EPYC).", "r²SCAN relaxation of the glass in the DFT code, 6 runs (126 atoms): 207 to 942 s each on 16 vCPUs (Intel Xeon).", "levels of the glass in the DFT code, once with HSE06 and twice with dielectric-dependent PBE0, 6 runs (126 atoms): 254 to 383 s each on 16 vCPUs (Intel Xeon).", "melt and quench of the insulator on the channel with PET-MAD, 10 runs (305 atoms): 667 to 3,592 s each on 16 vCPUs (AMD EPYC, Intel Xeon).", "r²SCAN relaxation of the stack in the DFT code, 10 runs (395 atoms): 414 to 1,340 s each on 16 vCPUs (Intel Xeon)."]}